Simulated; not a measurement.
{"formula": "C14H18N2O", "space_group": "P-1", "property": "electric field gradients and quadrupole couplings", "method": {"name": "r²SCAN+rVV10", "program": "dft", "known_error": "In our tests on 74 crystals, 83 quadrupole couplings of various elements lay typically 10% from the measured ones, and within 25% four times in five, though small ones can be far off."}, "notes": ["The gradients are for atoms at rest. Vzz is the tensor's principal value of largest size. A coupling is the size of eQVzz/h, for the isotope's tabulated quadrupole moment Q (Stone, IAEA, INDC(NDS)-0833, 2021). A site's number counts its element's sites in the structure's order.", "Our tests had no ²H, and no ¹⁴N in a molecule. Where water or a CH₃, NH₃ or NH₄ group turns, a measured coupling is an average, and can be far smaller.", "The remaining notes are on the crystal's structure and ground state.", "In a crystal of molecules, the gap in r²SCAN+rVV10 was typically 35 to 45% narrower than by G₀W₀ in our tests."], "caution": "Some of these results are doubtful; see the notes after them.", "structure": {"cell": {"a": 4.506, "b": 10.692, "c": 12.555, "alpha": 94.95, "beta": 93.28, "gamma": 103.3}, "sites": [["C", "2i", -0.0085, 0.1827, 0.4005], ["C", "2i", 0.0498, 0.3623, 0.8741], ["C", "2i", 0.0948, 0.7095, 0.035], ["C", "2i", 0.0856, 0.8516, 0.05], ["C", "2i", 0.107, 0.7006, 0.2345], ["C", "2i", 0.0995, 0.8431, 0.2514], ["C", "2i", 0.1958, 0.7401, 0.6477], ["C", "2i", 0.2504, 0.6325, 0.5876], ["C", "2i", 0.2376, 0.9167, 0.1588], ["C", "2i", 0.2687, 0.9043, 0.3574], ["C", "2i", 0.3169, 0.7689, 0.7545], ["C", "2i", 0.4224, 0.5554, 0.6332], ["C", "2i", 0.453, 0.4135, 0.2613], ["C", "2i", 0.506, 0.3062, 0.2011], ["H", "2i", 0.0002, 0.3506, 0.7006], ["H", "2i", 0.0173, 0.3358, 0.0429], ["H", "2i", 0.04, 0.4639, 0.8848], ["H", "2i", 0.1376, 0.1483, 0.7455], ["H", "2i", 0.1536, 0.1406, 0.9565], ["H", "2i", 0.1086, 0.2186, 0.4798], ["H", "2i", 0.157, 0.6103, 0.5046], ["H", "2i", 0.2151, 1.0163, 0.1704], ["H", "2i", 0.1969, 0.9035, -0.0141], ["H", "2i", 0.2937, 0.3624, 0.8764], ["H", "2i", 0.3337, 0.7025, 0.0342], ["H", "2i", 0.2685, 0.8507, 0.8013], ["H", "2i", 0.3463, 0.6938, 0.2399], ["H", "2i", 0.3358, 0.0596, 0.4725], ["H", "2i", 0.3135, 0.472, 0.2265], ["H", "2i", 0.4098, 0.2816, 0.1189], ["H", "2i", 0.4833, 0.9198, 0.1619], ["H", "2i", 0.4612, 0.4711, 0.5867], ["O", "2i", 0.4545, 0.8555, 0.4056], ["N", "2i", 0.0223, 0.0771, 0.3503], ["N", "2i", 0.2138, 0.0163, 0.401]], "relaxed_in": "r²SCAN+rVV10", "starting_structure": "a measured one from the Crystallography Open Database"}, "values": {"sites": {"C1": {"Vzz_1e21_V_per_m2": 2.31, "asymmetry": 0.42}, "C2": {"Vzz_1e21_V_per_m2": -0.33, "asymmetry": 0.36}, "C3": {"Vzz_1e21_V_per_m2": -0.27, "asymmetry": 0.46}, "C4": {"Vzz_1e21_V_per_m2": -0.25, "asymmetry": 0.67}, "C5": {"Vzz_1e21_V_per_m2": -0.52, "asymmetry": 0.95}, "C6": {"Vzz_1e21_V_per_m2": -0.76, "asymmetry": 0.93}, "C7": {"Vzz_1e21_V_per_m2": 2.62, "asymmetry": 0.37}, "C8": {"Vzz_1e21_V_per_m2": 2.86, "asymmetry": 0.18}, "C9": {"Vzz_1e21_V_per_m2": -0.8, "asymmetry": 0.97}, "C10": {"Vzz_1e21_V_per_m2": 3.69, "asymmetry": 0.63}, "C11": {"Vzz_1e21_V_per_m2": 2.97, "asymmetry": 0.11}, "C12": {"Vzz_1e21_V_per_m2": 2.86, "asymmetry": 0.16}, "C13": {"Vzz_1e21_V_per_m2": 2.95, "asymmetry": 0.14}, "C14": {"Vzz_1e21_V_per_m2": 2.94, "asymmetry": 0.19}, "H1": {"Vzz_1e21_V_per_m2": 2.75, "asymmetry": 0.02, "isotope": "2H", "quadrupole_coupling_size_MHz": 0.19, "highest_NQR_line_MHz": 0.144}, "H2": {"Vzz_1e21_V_per_m2": 2.77, "asymmetry": 0.02, "isotope": "2H", "quadrupole_coupling_size_MHz": 0.192, "highest_NQR_line_MHz": 0.145}, "H3": {"Vzz_1e21_V_per_m2": 2.77, "asymmetry": 0.02, "isotope": "2H", "quadrupole_coupling_size_MHz": 0.191, "highest_NQR_line_MHz": 0.144}, "H4": {"Vzz_1e21_V_per_m2": 2.66, "asymmetry": 0.02, "isotope": "2H", "quadrupole_coupling_size_MHz": 0.184, "highest_NQR_line_MHz": 0.139}, "H5": {"Vzz_1e21_V_per_m2": 2.71, "asymmetry": 0.02, "isotope": "2H", "quadrupole_coupling_size_MHz": 0.187, "highest_NQR_line_MHz": 0.141}, "H6": {"Vzz_1e21_V_per_m2": 2.65, "asymmetry": 0.09, "isotope": "2H", "quadrupole_coupling_size_MHz": 0.183, "highest_NQR_line_MHz": 0.142}, "H7": {"Vzz_1e21_V_per_m2": 2.85, "asymmetry": 0.07, "isotope": "2H", "quadrupole_coupling_size_MHz": 0.197, "highest_NQR_line_MHz": 0.151}, "H8": {"Vzz_1e21_V_per_m2": 2.73, "asymmetry": 0.02, "isotope": "2H", "quadrupole_coupling_size_MHz": 0.189, "highest_NQR_line_MHz": 0.142}, "H9": {"Vzz_1e21_V_per_m2": 2.75, "asymmetry": 0.02, "isotope": "2H", "quadrupole_coupling_size_MHz": 0.19, "highest_NQR_line_MHz": 0.144}, "H10": {"Vzz_1e21_V_per_m2": 2.73, "asymmetry": 0.02, "isotope": "2H", "quadrupole_coupling_size_MHz": 0.189, "highest_NQR_line_MHz": 0.142}, "H11": {"Vzz_1e21_V_per_m2": 2.73, "asymmetry": 0.02, "isotope": "2H", "quadrupole_coupling_size_MHz": 0.189, "highest_NQR_line_MHz": 0.142}, "H12": {"Vzz_1e21_V_per_m2": 2.91, "asymmetry": 0.05, "isotope": "2H", "quadrupole_coupling_size_MHz": 0.201, "highest_NQR_line_MHz": 0.153}, "H13": {"Vzz_1e21_V_per_m2": 2.72, "asymmetry": 0.03, "isotope": "2H", "quadrupole_coupling_size_MHz": 0.188, "highest_NQR_line_MHz": 0.142}, "H14": {"Vzz_1e21_V_per_m2": 2.51, "asymmetry": 0.26, "isotope": "2H", "quadrupole_coupling_size_MHz": 0.173, "highest_NQR_line_MHz": 0.141}, "H15": {"Vzz_1e21_V_per_m2": 2.91, "asymmetry": 0.06, "isotope": "2H", "quadrupole_coupling_size_MHz": 0.201, "highest_NQR_line_MHz": 0.154}, "H16": {"Vzz_1e21_V_per_m2": 2.92, "asymmetry": 0.06, "isotope": "2H", "quadrupole_coupling_size_MHz": 0.202, "highest_NQR_line_MHz": 0.154}, "H17": {"Vzz_1e21_V_per_m2": 2.7, "asymmetry": 0.03, "isotope": "2H", "quadrupole_coupling_size_MHz": 0.186, "highest_NQR_line_MHz": 0.141}, "H18": {"Vzz_1e21_V_per_m2": 2.87, "asymmetry": 0.06, "isotope": "2H", "quadrupole_coupling_size_MHz": 0.198, "highest_NQR_line_MHz": 0.152}, "O": {"Vzz_1e21_V_per_m2": -13.9, "asymmetry": 0.35, "isotope": "17O", "quadrupole_coupling_size_MHz": 8.61, "highest_NQR_line_MHz": 2.52}, "N1": {"Vzz_1e21_V_per_m2": -10.8, "asymmetry": 0.31, "Vzz_axis": "at 42° to its shortest bond (to C)", "isotope": "14N", "quadrupole_coupling_size_MHz": 5.35, "highest_NQR_line_MHz": 4.42}, "N2": {"Vzz_1e21_V_per_m2": -7.75, "asymmetry": 0.76, "Vzz_axis": "at 88° to the line to its nearest atom, an H", "isotope": "14N", "quadrupole_coupling_size_MHz": 3.83, "highest_NQR_line_MHz": 3.6}}}, "ground_state": {"method": "r²SCAN+rVV10", "program": "dft", "energy_above_hull_meV_per_atom": 147, "magnetic_order": "none"}, "notes_on_the_results": {"notes": ["By Löwdin's projections, N1's p orbital along the axis of Vzz holds 1.58 electrons, and the two across it 1.09 each on average; N2's p orbital along the axis of Vzz holds 1.56 electrons, and the two across it 1.19 each on average. These counts move charge from anions to cations, so they compare only between sites with like neighbours, and to about 0.03 electron. In our tests such counts followed large changes of a gradient, but not always those of about 10%.", "Where the asymmetry is near 1, Vzz's sign and axis say little.", "The remaining notes are on the crystal's structure and ground state.", "Its volume ends 8% smaller than in the measured structure from which it began. The calculation leaves out thermal and zero-point expansion."]}, "run_times": {"this_property": ["r²SCAN+rVV10 single point with electric field gradients (70 atoms, 81 k-points): 37 s on 16 vCPUs (Intel Xeon).", "r²SCAN+rVV10 single point (70 atoms, 81 k-points): 68 s on 16 vCPUs (Intel Xeon).", "Together these used 28 vCPU-minutes."]}}